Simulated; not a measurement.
{"formula": "CoNi8Rh4", "space_group": "C2/m", "property": "orbital make-up of the electronic states", "method": {"name": "r²SCAN, with Löwdin's projections of the states", "program": "our DFT code", "known_error": "In our tests on 61 crystals, our DFT code and VASP agreed within 0.05 eV on a centre and 1 point on a share nine times in ten, but another choice of orbitals often changes a share by 10 to 60% of itself, and typically moves a centre by 0.1 eV, or by 0.3 for an early metal's d and 0.7 for a metal's p."}, "notes": ["Our DFT code projects the states on free atoms' orbitals, made orthogonal by Löwdin's method, and our own script averages over energy, so counts and shares are approximate.", "A shell's centre is the mean energy of the middle 80% of its filled states, over all its element's atoms, and its marks are the means around their 10% and 90% points. Its count includes its share of the bonds, so a formally empty shell has one too.", "Energies are from the Fermi level, and states are counted down to −12 eV. A shell may have gaps between its marks, so its centre is a mean and needn't be a level. Weight in a distant band can pull a mark far out, and the centre too.", "Densities of states are of both spins, and are converged to about 5%, except beside narrow peaks and in dips. Those at the Fermi level are averaged over about 0.1 eV, so beside a steep edge they take in its tail.", "The rest of the states lies in shells that aren't named, such as most elements' outer s, or in no orbital, as between the atoms. Most metals' empty p shells aren't projected on, so their neighbours' counts and shares take in part of that weight.", "The remaining notes are on the crystal's structure and ground state.", "r²SCAN puts the magnetic metals Cr, Fe and Co too low in energy beside many of their compounds, so one that has been made can seem unstable, most of all where that element is among its competing phases.", "r²SCAN can give a metal moments that are too large, or that the real one lacks, and can choose the wrong order."], "caution": "The crystal's structure or ground state is in some doubt; see the notes after the results.", "structure": {"cell": {"a": 8.135, "b": 3.606, "c": 10.47, "beta": 95.18}, "sites": [["Co", "2a", 0, 0, 0], ["Ni", "4i", 0.082, 0, 0.7727], ["Ni", "4i", 0.229, 0, 0.3055], ["Ni", "4i", 0.3032, 0, 0.076], ["Ni", "4i", 0.4643, 0, 0.6203], ["Rh", "4i", 0.153, 0, 0.5409], ["Rh", "4i", 0.3903, 0, 0.8486]], "relaxed_in": "r²SCAN", "starting_structure": "a calculated one from the Alexandria database"}, "values": {"filled_shells": {"Co 3d": {"electrons_per_atom": 7.6, "centre_eV": -3.07, "lower_mark_eV": -5.2, "upper_mark_eV": -0.9}, "Ni 3d": {"electrons_per_atom": 8.7, "centre_eV": -2.29, "lower_mark_eV": -4.4, "upper_mark_eV": -0.7}, "Rh 4d": {"electrons_per_atom": 8.3, "centre_eV": -3.15, "lower_mark_eV": -5.4, "upper_mark_eV": -0.7}}, "states_at_the_fermi_level_per_eV_per_atom": 0.93, "mean_states_per_eV_per_atom_in_ranges_from_the_fermi_level": {"−1.5 to 0 eV": 1.61, "−0.3 to 0 eV": 0.92, "0 to 0.3 eV": 0.94, "0 to 1.5 eV": 0.82}, "shares_at_the_fermi_level_percent": {"Ni 3d": 59, "Rh 4d": 26, "Co 3d": 7, "the rest": 8}, "states_at_the_fermi_level_per_eV_per_atom_of_its_element": {"Co 3d": 0.84, "Ni 3d": 0.89, "Rh 4d": 0.79}}, "ground_state": {"method": "r²SCAN", "program": "our DFT code", "energy_above_hull_meV_per_atom": 7, "magnetic_order": "ferromagnetic"}, "notes_on_the_results": {"notes": ["Within 1.5 eV of the Fermi level the density of states, per eV and atom and averaged over about 0.1 eV, is highest (2.43) at the lower end of that range. Within 1.5 eV of the Fermi level it is lowest (0.30) at the upper end of that range.", "The remaining notes are on the crystal's structure and ground state.", "The ground state leaves out spin–orbit coupling, which is strong on Rh, and can change or remove the moments, and with them the order and any gap."]}, "run_times": {"this_property": ["Our DFT code, r²SCAN single point with density of states (13 atoms, 484 k-points, 2,800-point k-mesh for the density of states, spin-polarised): 5.3 min on 16 vCPUs (Intel Xeon)."]}}